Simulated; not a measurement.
{"material": "amorphous Ta₀.₆Al₀.₄O₂.₁ on Si", "family": "amorphous insulators on silicon, germanium and other cubic channels", "design": {"channel": "Si", "host": "Ta", "guest": "Al", "share": 0.4, "nitrogen": 0}, "what": "one cell of amorphous Ta₀.₆Al₀.₄O₂.₁", "formula": "Al14Ta20O71", "method": "Quenched from the melt with the learned potential PET-MAD, which also gave the vibrations, and relaxed with its cell in r²SCAN (our DFT code). The gap with vibrations is from one snapshot, so its difference from the gap at rest is noisy. A gap is at Γ. It passes over one filled level for every 20 anions, and up to as many empty ones that are spread over fewer than ten atoms. The optical permittivity is from r²SCAN in VASP.", "check_against_measurements": {"summary": "This method failed its check, against internal photoemission from one group on 12 channels and photoemission from seven groups on silicon. Between channels, a change in the insulator's conduction edge over the channel's valence edge was 0.68 eV off (root mean square), where 0.5 was allowed and predicting no change gives 0.70. A change of insulator was 0.69 eV off for electrons, against 0.64, and 0.87 for holes, against 0.92. Without silica, both were about twice as far off as predicting no change. Against internal photoemission, the conduction edges of insulators other than silica lay 0.5 eV too low on silicon, on average, and 0.5 eV too high on germanium. Barriers for holes were 0.7 eV too high on average, and Al₂O₃'s and HfO₂'s on silicon 0.9 to 2.3 eV too high. Nine of the alloy channels weren't compared, SiGe among them. The channel's gap, which the barrier for electrons subtracts, is unchecked, as are the density, the permittivity and the bonds.", "properties": {}}, "caveats": ["By our own rule, a cell is partly crystallised if its cations' strongest Bragg peak is over half a perfect crystal's. Glassy ones have 0.15 to 0.4 of it, and some lie between.", "The hybrid's gaps of these glasses can miss those of real films by about 2 eV either way. Silica's is 9.9 eV against a measured 8.9 (Afanas'ev and Stesmans, 2000)."], "quench_ps": 13.8, "partly_crystallised": false, "density_g_cm3": 5.338, "optical_permittivity_zz": 3.161, "gap_ev": {"r2scan": 3.979, "hse06": 5.099, "dielectric_dependent_pbe0": 6.511, "dielectric_dependent_pbe0_with_vibrations": 6.519}, "cations": {"Al": {"anions_around": 4.0, "median_bond_angstrom": 1.768}, "Ta": {"anions_around": 5.25, "median_bond_angstrom": 1.922}}, "largest_force_left_ev_angstrom": 0.055, "structure_from_learned_potential": {"lattice_angstrom": [[11.613, 0.0, 0.0], [0.0, 11.613, 0.0], [0.0, 0.0, 11.613]], "sites_fractional": [["O", 0.0586, 0.1636, 0.9221], ["Al", 0.6409, 0.1361, 0.7155], ["Ta", 0.0097, 0.0535, 0.0222], ["O", 0.5197, 0.718, 0.58], ["Al", 0.9702, 0.8549, 0.5184], ["O", 0.4624, 0.0781, 0.2376], ["O", 0.3273, 0.8418, 0.0593], ["Al", 0.5148, 0.6227, 0.6995], ["O", 0.9704, 0.7013, 0.8542], ["O", 0.3558, 0.3789, 0.5161], ["Ta", 0.0665, 0.4891, 0.5517], ["O", 0.2339, 0.2675, 0.7745], ["O", 0.2798, 0.2543, 0.2955], ["Ta", 0.8224, 0.5923, 0.4767], ["O", 0.4999, 0.2244, 0.4044], ["O", 0.6783, 0.9896, 0.2328], ["O", 0.5313, 0.8341, 0.9787], ["O", 0.6642, 0.4916, 0.1185], ["O", 0.9417, 0.7722, 0.0961], ["Ta", 0.3929, 0.3648, 0.3616], ["O", 0.6181, 0.7043, 0.1954], ["O", 0.7395, 0.5082, 0.5946], ["Ta", 0.8531, 0.3174, 0.3502], ["O", 0.4262, 0.2499, 0.9463], ["O", 0.8257, 0.8316, 0.2869], ["O", 0.5329, 0.4687, 0.682], ["O", 0.6276, 0.8824, 0.4517], ["O", 0.167, 0.9493, 0.5241], ["O", 0.721, 0.4504, 0.8567], ["O", 0.1394, 0.3544, 0.5861], ["O", 0.2128, 0.6541, 0.9747], ["Ta", 0.8744, 0.7955, 0.9402], ["Ta", 0.466, 0.7436, 0.1081], ["Ta", 0.5684, 0.1962, 0.236], ["O", 0.3033, 0.0971, 0.0858], ["O", 0.7745, 0.0676, 0.718], ["O", 0.9195, 0.9907, 0.5498], ["O", 0.9544, 0.9379, 0.9198], ["Ta", 0.6542, 0.5689, 0.9553], ["O", 0.7216, 0.2381, 0.2846], ["Ta", 0.2184, 0.2134, 0.1516], ["O", 0.8873, 0.2075, 0.4635], ["O", 0.1736, 0.0318, 0.7597], ["O", 0.2163, 0.3189, 0.0343], ["O", 0.9356, 0.443, 0.4639], ["O", 0.5533, 0.0706, 0.6098], ["Ta", 0.8763, 0.1313, 0.6097], ["Al", 0.0173, 0.6792, 0.7156], ["O", 0.4911, 0.8515, 0.2471], ["O", 0.8712, 0.0947, 0.0866], ["Ta", 0.243, 0.6325, 0.3115], ["Al", 0.1175, 0.1694, 0.7828], ["O", 0.3259, 0.1623, 0.5813], ["O", 0.4829, 0.3215, 0.2043], ["Ta", 0.5108, 0.8782, 0.58], ["Ta", 0.6336, 0.8999, 0.8762], ["O", 0.1449, 0.5771, 0.4495], ["Al", 0.5579, 0.1927, 0.933], ["O", 0.9113, 0.6144, 0.3201], ["O", 0.2605, 0.9487, 0.2751], ["Ta", 0.2019, 0.9027, 0.6774], ["Ta", 0.6402, 0.5461, 0.2686], ["O", 0.091, 0.1137, 0.1606], ["O", 0.9624, 0.3151, 0.2475], ["O", 0.3575, 0.8835, 0.648], ["Ta", 0.6639, 0.8414, 0.3032], ["Al", 0.1897, 0.8821, 0.3944], ["O", 0.5022, 0.6127, 0.0207], ["O", 0.0409, 0.8419, 0.3756], ["Al", 0.4493, 0.1238, 0.5131], ["O", 0.2839, 0.4746, 0.3062], ["O", 0.3108, 0.4601, 0.8618], ["Ta", 0.2541, 0.6009, 0.8277], ["Al", 0.2035, 0.804, 0.9682], ["O", 0.5763, 0.8786, 0.725], ["Al", 0.7322, 0.0425, 0.1011], ["Al", 0.2746, 0.2924, 0.6195], ["Al", 0.2552, 0.9609, 0.1232], ["O", 0.1215, 0.6862, 0.2243], ["O", 0.5917, 0.059, 0.8606], ["O", 0.2777, 0.7592, 0.4053], ["O", 0.6273, 0.1571, 0.0717], ["Al", 0.3036, 0.3169, 0.9065], ["O", 0.5109, 0.4904, 0.3416], ["O", 0.7402, 0.9244, 0.0072], ["Ta", 0.9627, 0.7462, 0.254], ["O", 0.7658, 0.6705, 0.994], ["O", 0.8651, 0.7445, 0.5093], ["O", 0.1358, 0.5766, 0.7108], ["O", 0.9448, 0.5831, 0.6229], ["Al", 0.411, 0.9616, 0.31], ["O", 0.1989, 0.7998, 0.8155], ["O", 0.9989, 0.1869, 0.6921], ["O", 0.7541, 0.4615, 0.3519], ["O", 0.0554, 0.8039, 0.6389], ["O", 0.3799, 0.6589, 0.7557], ["O", 0.6051, 0.6426, 0.8203], ["O", 0.1323, 0.9222, 0.0423], ["Ta", 0.674, 0.3991, 0.7064], ["O", 0.4249, 0.98, 0.4561], ["O", 0.6101, 0.2613, 0.8024], ["O", 0.6934, 0.663, 0.3876], ["O", 0.7675, 0.8216, 0.8198], ["O", 0.3624, 0.661, 0.2027], ["O", 0.729, 0.2622, 0.6275]]}, "structure_after_r2scan": {"lattice_angstrom": [[12.057, -0.02, 0.095], [-0.02, 12.052, 0.135], [0.095, 0.135, 10.989]], "sites_fractional": [["O", 0.0679, 0.1444, 0.9296], ["Al", 0.6573, 0.1866, 0.6716], ["Ta", 0.0151, 0.0377, 0.0348], ["O", 0.5042, 0.7146, 0.5742], ["Al", 0.9743, 0.8444, 0.5113], ["O", 0.4682, 0.0882, 0.2322], ["O", 0.323, 0.8286, 0.044], ["Al", 0.5025, 0.6259, 0.7039], ["O", 0.9533, 0.7101, 0.8425], ["O", 0.345, 0.3756, 0.5158], ["Ta", 0.0599, 0.4793, 0.5598], ["O", 0.2448, 0.2471, 0.7754], ["O", 0.2875, 0.2555, 0.2884], ["Ta", 0.8298, 0.5957, 0.4827], ["O", 0.4877, 0.232, 0.4037], ["O", 0.6826, 0.9851, 0.24], ["O", 0.5342, 0.8437, 0.9837], ["O", 0.6642, 0.5091, 0.1275], ["O", 0.945, 0.7686, 0.0858], ["Ta", 0.3899, 0.3703, 0.3538], ["O", 0.6071, 0.7075, 0.2064], ["O", 0.7411, 0.5353, 0.6152], ["Ta", 0.831, 0.3256, 0.3695], ["O", 0.4418, 0.2503, 0.9409], ["O", 0.8231, 0.8218, 0.2773], ["O", 0.5235, 0.4814, 0.6815], ["O", 0.6279, 0.8754, 0.4583], ["O", 0.1762, 0.948, 0.5201], ["O", 0.7062, 0.4664, 0.8703], ["O", 0.1324, 0.3493, 0.5963], ["O", 0.2071, 0.6379, 0.9863], ["Ta", 0.8656, 0.8066, 0.928], ["Ta", 0.463, 0.7497, 0.1118], ["Ta", 0.5663, 0.2079, 0.2406], ["O", 0.3075, 0.0767, 0.0719], ["O", 0.7841, 0.1165, 0.6914], ["O", 0.9231, 0.9728, 0.5405], ["O", 0.9571, 0.9385, 0.9185], ["Ta", 0.6514, 0.5876, 0.9605], ["O", 0.7064, 0.2414, 0.312], ["Ta", 0.2309, 0.1893, 0.1499], ["O", 0.9007, 0.2101, 0.4681], ["O", 0.1922, 0.0084, 0.7777], ["O", 0.2236, 0.2939, 0.0292], ["O", 0.9254, 0.44, 0.4794], ["O", 0.5526, 0.111, 0.6126], ["Ta", 0.912, 0.1128, 0.5991], ["Al", 0.0309, 0.6786, 0.7163], ["O", 0.4951, 0.8605, 0.2454], ["O", 0.8805, 0.079, 0.1014], ["Ta", 0.2331, 0.6276, 0.3098], ["Al", 0.1408, 0.1434, 0.7898], ["O", 0.3109, 0.1577, 0.5647], ["O", 0.4899, 0.3306, 0.1964], ["Ta", 0.5025, 0.8673, 0.5768], ["Ta", 0.6338, 0.9156, 0.8778], ["O", 0.1374, 0.5555, 0.4437], ["Al", 0.5722, 0.1976, 0.9302], ["O", 0.9112, 0.6106, 0.3158], ["O", 0.2756, 0.9392, 0.2726], ["Ta", 0.2039, 0.8902, 0.6781], ["Ta", 0.6355, 0.554, 0.2852], ["O", 0.1024, 0.1017, 0.1735], ["O", 0.9153, 0.334, 0.2423], ["O", 0.3532, 0.8677, 0.6518], ["Ta", 0.6671, 0.8386, 0.3019], ["Al", 0.1899, 0.874, 0.3883], ["O", 0.5005, 0.6229, 0.0263], ["O", 0.0439, 0.8439, 0.3627], ["Al", 0.4429, 0.1289, 0.5176], ["O", 0.2888, 0.4782, 0.2931], ["O", 0.3039, 0.4451, 0.8612], ["Ta", 0.2496, 0.5833, 0.8351], ["Al", 0.1934, 0.7837, 0.9755], ["O", 0.5691, 0.8909, 0.7195], ["Al", 0.7383, 0.0467, 0.1057], ["Al", 0.2636, 0.2826, 0.6111], ["Al", 0.2609, 0.9453, 0.1116], ["O", 0.1168, 0.6823, 0.2196], ["O", 0.5986, 0.0632, 0.8739], ["O", 0.2535, 0.7454, 0.4163], ["O", 0.6436, 0.1648, 0.0769], ["Al", 0.3168, 0.3041, 0.9021], ["O", 0.5075, 0.491, 0.3513], ["O", 0.7423, 0.9302, 0.0096], ["Ta", 0.9601, 0.7435, 0.2505], ["O", 0.7571, 0.6921, 0.9914], ["O", 0.8721, 0.744, 0.5031], ["O", 0.1318, 0.5662, 0.7164], ["O", 0.9528, 0.5891, 0.6222], ["Al", 0.4198, 0.9704, 0.3046], ["O", 0.1803, 0.7757, 0.8142], ["O", 0.0346, 0.1514, 0.6851], ["O", 0.7459, 0.4692, 0.3702], ["O", 0.0653, 0.796, 0.6257], ["O", 0.371, 0.6498, 0.766], ["O", 0.599, 0.6547, 0.8155], ["O", 0.1319, 0.9062, 0.0513], ["Ta", 0.6615, 0.4228, 0.7073], ["O", 0.435, 0.9849, 0.4604], ["O", 0.6328, 0.2715, 0.802], ["O", 0.6994, 0.6655, 0.397], ["O", 0.7657, 0.8481, 0.804], ["O", 0.3581, 0.6754, 0.2136], ["O", 0.6973, 0.3138, 0.5905]]}, "run_times": ["r²SCAN and HSE06 on the channel's crystal in our DFT code (8 atoms): 26 s on 16 vCPUs (Intel Xeon).", "melt, quench and vibrations of the glass with PET-MAD, 6 runs (105 atoms): 1,544 to 1,998 s each on 4 vCPUs (AMD EPYC, Intel Xeon).", "r²SCAN relaxation of the glass in our DFT code, 6 runs (105 atoms): 143 to 488 s each on 16 vCPUs (AMD EPYC).", "levels of the glass in our DFT code, once with HSE06 and twice with dielectric-dependent PBE0, 6 runs (105 atoms): 181 to 343 s each on 16 vCPUs (AMD EPYC).", "melt and quench of the insulator on the channel with PET-MAD, 10 runs (222 atoms): 1,376 to 5,538 s each on 16 vCPUs (AMD EPYC).", "r²SCAN relaxation of the stack in our DFT code, 10 runs (222 atoms): 93 to 482 s each on 16 vCPUs (AMD EPYC, Intel Xeon)."]}